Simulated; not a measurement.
{"formula": "Y4Pt3Si", "space_group": "Pmm2", "property": "relaxed structure and formation energy", "method": {"name": "r²SCAN", "program": "our DFT code", "known_error": "On alloys and other crystals with few anions or none in our tests, it missed measured formation enthalpies by 0.05 eV per atom and volumes by 1.5% on average. Its competing phases and elements may have used one too. Put on one zero, their energies agreed within 0.13 meV per atom in nine of ten, but about one magnetic run in fifty ended in another state."}, "notes": ["A learned potential took the relaxation's first steps, and DFT finished it. No distortion of lower symmetry was looked for, except any that an order of spins or orbitals brings, so the crystal may be unstable against one.", "The values with spin–orbit coupling rest on a further run, with no atom moved. All the others leave it out. In our tests on six compounds, our DFT code and VASP differed by 0.01 eV per atom on average in the coupling's effect on the formation energy.", "The hull is built from a list of measured and predicted phases of these elements, in the same method. Most of those were relaxed by a learned potential and then loosely by DFT, which in a few left the potential's cell as it was.", "In our tests the cohesive energies of 22 transition metals missed by 0.4 eV per atom on average, and a compound carries its elements' errors in proportion.", "The states at the Fermi level are averaged over about 0.1 eV.", "A label such as Y1 counts that element's sites, in the structure's order.", "The formation energy is relative to hcp Y (ferromagnetic in r²SCAN, unlike the real metal; the moments lower that metal by about 40 meV per Y atom), fcc Pt and diamond Si.", "Our list of phases has no other structure of this formula, so none was compared."], "values": {"formation_energy_eV_per_atom": -1.22, "energy_above_hull_meV_per_atom": 19, "cohesive_energy_eV_per_atom": 5.99, "band_gap_eV": 0.0, "states_at_fermi_level_per_eV_per_atom": 0.62, "unenhanced_sommerfeld_coefficient_mJ_per_K2_per_mol_of_atoms": 1.47, "density_g_per_cm3": 9.02, "volume_Å3_per_atom": 22.29, "magnetic_order": "none", "formation_energy_with_spin_orbit_eV_per_atom": -1.201, "band_gap_with_spin_orbit_eV": 0.0, "states_at_fermi_level_with_spin_orbit_per_eV_per_atom": 0.6, "dimensions_of_bonding": 3, "is_polar": true, "nearest_neighbours_Å": {"Pt–Si": 2.66, "Pt–Pt": 2.82, "Y–Pt": 2.91}, "neighbours": {"Y1": "3 Pt (1 at 2.91 and 2 at 3.03 Å), 4 Si at 2.97 Å and 6 Y (2 at 3.67 and 4 at 3.73 Å)", "Y2": "5 Pt (1 at 2.93 and 4 at 2.97 Å), 2 Si at 3.04 Å and 6 Y (2 at 3.67 and 4 at 3.69 Å)", "Y3": "7 Pt (4 at 2.96, 1 at 3.00 and 2 at 3.18 Å) and 6 Y (4 at 3.69 and 2 at 3.71 Å)", "Y4": "6 Pt (4 at 2.94 and 2 at 3.13 Å), 1 Si at 3.04 Å and 6 Y (2 at 3.71 and 4 at 3.73 Å)", "Pt1 and Pt2": "2 Pt at 2.82 Å and 7 Y at 2.91 to 3.18 Å", "Pt3": "2 Si at 2.66 Å (105° apart) and 7 Y (4 at 2.97, 1 at 3.00 and 2 at 3.03 Å)", "Si": "2 Pt at 2.66 Å (105° apart) and 7 Y (4 at 2.97 and 3 at 3.04 Å)"}, "shortest_distances_of_other_pairs_Å": {"Si–Si": 3.95}, "lowest_mixture_of_other_formulas": [{"formula": "YPt", "space_group": "Pnma", "share_of_atoms": 0.75, "formation_energy_eV_per_atom": -1.351, "structure_is_from": "the Materials Project"}, {"formula": "YSi", "space_group": "Cmcm", "share_of_atoms": 0.25, "formation_energy_eV_per_atom": -0.9, "structure_is_from": "the Materials Project"}], "energy_above_that_mixture_meV_per_atom": 19}, "structure": {"cell": {"a": 3.946, "b": 4.221, "c": 10.708}, "sites": [["Y", "1a", 0, 0, 0], ["Y", "1b", 0, 0.5, 0.2801], ["Y", "1c", 0.5, 0, 0.4949], ["Y", "1d", 0.5, 0.5, 0.7801], ["Pt", "1a", 0, 0, 0.728], ["Pt", "1b", 0, 0.5, 0.5537], ["Pt", "1c", 0.5, 0, 0.2149], ["Si", "1d", 0.5, 0.5, 0.0642]], "relaxed_in": "r²SCAN", "before_relaxation": {"source": "a calculated one from the Alexandria database", "space_group": "Pmm2", "cell": {"a": 3.93, "b": 4.272, "c": 10.733}, "sites": [["Y", "1a", 0, 0, 0], ["Y", "1b", 0, 0.5, 0.281], ["Y", "1c", 0.5, 0, 0.4966], ["Y", "1d", 0.5, 0.5, 0.7804], ["Pt", "1a", 0, 0, 0.7291], ["Pt", "1b", 0, 0.5, 0.5535], ["Pt", "1c", 0.5, 0, 0.2152], ["Si", "1d", 0.5, 0.5, 0.0642]]}}, "notes_on_the_results": {"notes": ["The relaxed crystal is itself among the listed phases, one from Alexandria.", "No lower state came from starting with parallel or opposed spins."]}, "run_times": {"relaxation_and_ground_state": ["The learned potential PET-MAD, first guess at the structure, which DFT may not use (8 atoms): 11 s on 4 vCPUs (Intel Xeon).", "Our DFT code, r²SCAN single point, 8 runs (8 atoms): from 13 s (196 k-points, light settings) to 40 s (528 k-points) on 4 vCPUs (AMD EPYC), summing to 3.8 min.", "Our DFT code, r²SCAN single point, 4 runs (16 atoms, 108 k-points, spin-polarised, light settings): 22 to 30 s each on 16 vCPUs, summing to 1.7 min.", "Our DFT code, r²SCAN relaxation (8 atoms, 200 k-points, 6 steps): 15 s on 16 vCPUs (AMD EPYC).", "Our DFT code, r²SCAN single point with band energies (8 atoms, 270 k-points, bands at 240 k-points): 17 s on 16 vCPUs (AMD EPYC).", "Our DFT code, r²SCAN single point with density of states (8 atoms, 120 k-points, 960-point k-mesh for the density of states): 13 s on 16 vCPUs (AMD EPYC).", "Our DFT code, r²SCAN+SOC single point with density of states (8 atoms, 120 k-points, 960-point k-mesh for the density of states): 44 s on 16 vCPUs (AMD EPYC).", "Together these used 67 vCPU-minutes."]}}